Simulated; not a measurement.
{"formula": "SrCu2Se2", "space_group": "Fddd", "property": "refractive index and optical absorption", "method": {"name": "r²SCAN by independent particles, moved to HSE06's gap, without excitons, local fields, phonons or spin–orbit coupling", "program": "dft", "known_error": "In our tests on 54 crystals with direct gaps over 1.2 eV, it missed the refractive index measured below the gap by 3% on average, while Abbe numbers were about a quarter too high, and absorption near the edge was often only half the measured."}, "notes": ["The onsets share the error of HSE06's gap. In our tests on 80 compounds of Cu or Ag, HSE06 missed the measured gap by 0.35 eV on average, and was usually too narrow.", "The remaining notes are on the crystal's structure and ground state.", "r²SCAN puts Cu's and Ag's filled d levels too high, so such a compound's gap is typically 0.6 to 1.1 eV too narrow, and can close."], "caution": "Some of these results are doubtful; see the notes after them.", "values": {"refractive_index_at_long_wavelengths": 2.78, "electronic_permittivity": 7.71, "refractive_index_at_589_nm": 3.14, "refractive_index_at_589_nm_by_polarisation": {"along a": 3.19, "along b": 2.93, "along c": 3.28}, "birefringence_at_long_wavelengths": 0.176, "birefringence_at_589_nm": 0.358, "abbe_number": null, "onset_of_direct_absorption_at_1_per_μm_eV": 1.7, "onset_above_band_gap_eV": 0.22, "onset_of_direct_absorption_at_10_per_μm_eV": 2.74, "direct_absorption_at_589_nm_per_μm": 3.7, "efficiency_of_an_ideal_solar_cell_0.5_μm_thick_by_direct_absorption_percent": 26.3}, "structure": {"origin_choice": 2, "cell": {"a": 8.268, "b": 9.857, "c": 10.542}, "sites": [["Sr", "8a", 0.125, 0.125, 0.125], ["Cu", "16f", 0.125, 0.4994, 0.125], ["Se", "16g", 0.125, 0.125, 0.4155]], "relaxed_in": "r²SCAN", "starting_structure": "a calculated one from the Alexandria database"}, "ground_state": {"method": "r²SCAN", "program": "dft", "energy_above_hull_meV_per_atom": 106, "magnetic_order": "none"}, "notes_on_the_results": {"notes": ["Every transition is moved up by 0.63 eV, which makes the least direct gap 1.48 eV, as in HSE06. That is also its band gap.", "The transition across r²SCAN's least direct gap, at Γ, is allowed: its Kane energy 2|p|²/m is 1.52 eV, as a mean over polarisations (0.00 along a, 4.6 along b and 0.00 along c).", "Some polarisation reaches 1 per μm at 1.50 eV, and at 1.85 eV all of them do, a spread of 0.35 eV. By axis, it is first reached at 1.81 eV along a, 1.50 eV along b and 1.85 eV along c.", "Up to 8 eV, the mean ε₂, smoothed by 0.1 eV, has peaks of 9.6 at 3.7 eV and 7.7 at 6.8 eV.", "Light of 589 nm lies above the direct gap, so the index there is the real part of a complex one, which we haven't tested and which can change fast with the wavelength. The mean index rises by 0.2258 from 656 to 486 nm, for an Abbe number of 9.5, which doesn't count, since the crystal absorbs at or near those wavelengths.", "Sunlight (AM1.5G) offers 29.7 mA/cm² above the band gap of 1.48 eV, of which a film 500 nm thick on a mirror, with no reflection at its front, absorbs 24.3. With only the radiative loss of a perfect absorber with that gap, a film's efficiency would be 26.3%.", "The remaining notes are on the crystal's structure and ground state.", "Another structure of this formula, one built by analogy in space group Pnma, lies 71 meV per atom below the crystal."]}, "run_times": {"this_property": ["HSE06 single point (10 atoms, 75 k-points): 11 s on 16 vCPUs (AMD EPYC).", "r²SCAN single point with independent-particle optics (10 atoms, 192 k-points, 48-point k-mesh for the optics, 131 bands, k·p interpolation between the k-points): 89 s on 4 vCPUs (Intel Xeon).", "r²SCAN single point with independent-particle optics (10 atoms, 192 k-points, 1 k-point for the optics, 25 empty bands): 32 s on 4 vCPUs (Intel Xeon).", "Together these used 11 vCPU-minutes."]}}